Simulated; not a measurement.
{"series": "CH3C(CH)(CH3)NH2* + O* → CH3C(C)(CH3)NH2* + OH*, on the clean faces of conductors", "what_changes": "the face", "about": "These values are gathered from the members' own records, and the series may have further members that aren't given here. A pair of members is compared in the methods that have both. The methods disagree on it if two put it in opposite orders, each by more than any stated margin, and it's otherwise too close to tell if one is within that margin. Signs are counted likewise. A percentage is null where the mean size is within the margin. Agreement between methods doesn't show that they're right.", "quantities": [{"quantity": "the reaction's energy, in eV", "methods_and_checks": ["Plane-wave PAW DFT. rev-vdW-DF2 made the structures and vibrations, from starts that learned potentials proposed, and r²SCAN+rVV10, optB88-vdW and RPBE are single points on those structures. optB88-vdW is close kin to rev-vdW-DF2, so their agreement shows little, and RPBE has no dispersion, so it binds large fragments too weakly. A star marks what is adsorbed. Each fragment is alone in its cell on a clean face, where a film that grows is crowded and rough. Energies are electronic, with no zero-point energy unless they say so. Against 9 binding energies of H, O and small molecules on Ru, Rh and Ir, derived from measurements, the mean absolute error was 0.33 eV (29% of the mean size) in rev-vdW-DF2, 0.49 (43%) in r²SCAN+rVV10, 0.33 (29%) in optB88-vdW and 0.29 (25%) in RPBE. In rev-vdW-DF2, all of them were too strong. RPBE's error is mostly that of NH₃ and two alkanes, which it binds too weakly or not at all. In rev-vdW-DF2, 7 differences between them of over 0.2 eV (0.61 on average) were 25% off, and 100% had the right sign. So rev-vdW-DF2 missed our pass mark (0.2 eV and 25%, with differences under 50% off and 85% right in sign). Trends between faces are barely tested. No measured case had a halogen, a precursor or a large ligand, or was on Mo or a compound."], "members": [{"member": "Mo(110)", "rev-vdW-DF2": 0.58, "r²SCAN+rVV10": 0.53, "optB88-vdW": 0.61, "RPBE": 0.57}, {"member": "Ru(0001)", "rev-vdW-DF2": 0.17, "r²SCAN+rVV10": 0.17, "optB88-vdW": 0.19, "RPBE": 0.15}, {"member": "W(110)", "rev-vdW-DF2": 0.57, "r²SCAN+rVV10": 0.52, "optB88-vdW": 0.58, "RPBE": 0.53}], "agreement": {"margin": 0.05, "all methods but RPBE": {"on_each_member's_sign": {"agree": 3, "disagree": 0}, "on_each_pair's_order": {"agree": 2, "disagree": 0, "too_close_to_tell": 1}}, "all methods": {"on_each_member's_sign": {"agree": 3, "disagree": 0}, "on_each_pair's_order": {"agree": 2, "disagree": 0, "too_close_to_tell": 1}}, "r²SCAN+rVV10 against rev-vdW-DF2": {"on_each_member's_sign": {"agree": 3, "disagree": 0}, "on_each_pair's_order": {"agree": 2, "disagree": 0, "too_close_to_tell": 1}, "mean_difference": -0.0333, "mean_absolute_difference_as_percent_of_the_mean_size": 7.6, "mean_absolute_difference_in_changes_between_members_as_percent_of_their_mean_size": 12.2}, "optB88-vdW against rev-vdW-DF2": {"on_each_member's_sign": {"agree": 3, "disagree": 0}, "on_each_pair's_order": {"agree": 2, "disagree": 0, "too_close_to_tell": 1}, "mean_difference": 0.02, "mean_absolute_difference_as_percent_of_the_mean_size": 4.5, "mean_absolute_difference_in_changes_between_members_as_percent_of_their_mean_size": 4.9}, "RPBE against rev-vdW-DF2": {"on_each_member's_sign": {"agree": 3, "disagree": 0}, "on_each_pair's_order": {"agree": 2, "disagree": 0, "too_close_to_tell": 1}, "mean_difference": -0.0233, "mean_absolute_difference_as_percent_of_the_mean_size": 5.3, "mean_absolute_difference_in_changes_between_members_as_percent_of_their_mean_size": 7.3}}}, {"quantity": "the barrier, as the rise from the reactants to the highest of them, the top and the products, in eV", "methods_and_checks": ["Plane-wave PAW DFT. rev-vdW-DF2 made the structures and vibrations, from starts that learned potentials proposed, and r²SCAN+rVV10, optB88-vdW and RPBE are single points on those structures. optB88-vdW is close kin to rev-vdW-DF2, so their agreement shows little, and RPBE has no dispersion, so it binds large fragments too weakly. A star marks what is adsorbed. Each fragment is alone in its cell on a clean face, where a film that grows is crowded and rough. Energies are electronic, with no zero-point energy unless they say so. Against 15 barriers of small molecules on Ru, Rh, Ir and NiAl, derived from measurements (three are those of functionals that match molecular beams, one of them RPBE), the mean absolute error was 0.41 eV (46% of the mean size) in rev-vdW-DF2, 0.50 (55%) in r²SCAN+rVV10, 0.35 (39%) in optB88-vdW and 0.16 (18%) in RPBE. On average rev-vdW-DF2 put the 7 from the gas 0.56 eV (77%) too low, the 5 splittings on the surface 0.29 eV (31%) too low and the 3 recombinations 0.28 eV (22%) too high. In rev-vdW-DF2, 29 differences between them of over 0.2 eV (0.87 on average) were 58% off, and 86% had the right sign. So rev-vdW-DF2 missed our pass mark (0.2 eV and 25%, with differences under 50% off and 85% right in sign). RPBE met it. Trends between faces are barely tested. No measured case had a halogen, a precursor or a large ligand, or was on Mo or a silicide."], "members": [{"member": "Mo(110)", "rev-vdW-DF2": 1.3, "r²SCAN+rVV10": 1.34, "optB88-vdW": 1.35, "RPBE": 1.31}, {"member": "Ru(0001)", "rev-vdW-DF2": 1.39, "r²SCAN+rVV10": 1.48, "optB88-vdW": 1.45, "RPBE": 1.4}, {"member": "W(110)", "rev-vdW-DF2": 1.33, "r²SCAN+rVV10": 1.4, "optB88-vdW": 1.38, "RPBE": 1.36}], "agreement": {"margin": 0.05, "all methods but RPBE": {"on_each_member's_sign": {"agree": 3, "disagree": 0}, "on_each_pair's_order": {"agree": 2, "disagree": 0, "too_close_to_tell": 1}}, "all methods": {"on_each_member's_sign": {"agree": 3, "disagree": 0}, "on_each_pair's_order": {"agree": 1, "disagree": 0, "too_close_to_tell": 2}}, "r²SCAN+rVV10 against rev-vdW-DF2": {"on_each_member's_sign": {"agree": 3, "disagree": 0}, "on_each_pair's_order": {"agree": 2, "disagree": 0, "too_close_to_tell": 1}, "mean_difference": 0.0667, "mean_absolute_difference_as_percent_of_the_mean_size": 5.0, "mean_absolute_difference_in_changes_between_members_as_percent_of_their_mean_size": 55.6}, "optB88-vdW against rev-vdW-DF2": {"on_each_member's_sign": {"agree": 3, "disagree": 0}, "on_each_pair's_order": {"agree": 2, "disagree": 0, "too_close_to_tell": 1}, "mean_difference": 0.0533, "mean_absolute_difference_as_percent_of_the_mean_size": 4.0, "mean_absolute_difference_in_changes_between_members_as_percent_of_their_mean_size": 11.1}, "RPBE against rev-vdW-DF2": {"on_each_member's_sign": {"agree": 3, "disagree": 0}, "on_each_pair's_order": {"agree": 1, "disagree": 0, "too_close_to_tell": 2}, "mean_difference": 0.0167, "mean_absolute_difference_as_percent_of_the_mean_size": 1.2, "mean_absolute_difference_in_changes_between_members_as_percent_of_their_mean_size": 22.2}}}]}